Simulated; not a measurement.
{"formula": "Ge4Se3S", "space_group": "Pmn2_1", "property": "point defect", "of": {"defect": "Se vacancy", "site": ["Se", "4b", 0.2499, 0.2704, 0.9542]}, "method": {"name": "DD-RSH-CAM supercell at one k-point, with the atoms held where r²SCAN left them after a search in PBEsol, and corrected for its size", "program": "VASP 6.6.1, with our DFT code for the band gap and the permittivities, and pydefect 0.10.1 for the correction", "known_error": "Seven anion vacancies' levels were 0.2 eV from measured ones on average."}, "caution": "Some of these results are doubtful; see the notes after them.", "structure": {"cell": {"a": 11.241, "b": 5.733, "c": 5.728}, "sites": [["Ge", "2a", 0, 0.2075, 0], ["Ge", "2a", 0, 0.7789, 0.5245], ["Ge", "4b", 0.2488, 0.7232, 0.0049], ["Se", "2a", 0, 0.2253, 0.4562], ["Se", "4b", 0.2499, 0.2704, 0.9542], ["S", "2a", 0, 0.7882, 0.9498]], "relaxed_in": "r²SCAN", "starting_structure": "a calculated one from the Alexandria database"}, "values": {"host_band_gap_eV": 1.02, "stable_charges": [2, 0], "further_charges_may_be_stable": true, "transition_levels": [{"charges": "+2/0", "above_valence_band_eV": 0.37, "below_conduction_band_eV": 0.65}]}, "ground_state": {"method": "r²SCAN", "program": "our DFT code", "energy_above_hull_meV_per_atom": 94, "magnetic_order": "none"}, "notes_on_the_results": {"notes": ["By its imaginary polar vibration the perfect crystal would distort at 0 K, and these numbers are for the undistorted form.", "Charges from +2 to 0 were calculated, in a supercell of 64 atoms whose images lie 11.5 Å apart. There, at one mean-value k-point, away from Γ, VASP relaxed eight defect structures with PBEsol, and then, with r²SCAN, the best at each charge that the defect held. A relaxation stops, often at its first step in the second functional, once it is predicted to gain under 4 meV more in the first or 8 meV in the second, and that gain is counted. One that runs out of steps may have up to 50 meV left. The size correction (after Kumagai and Oba) uses a static permittivity taken as 32 to 196 by axis. In our DFT code's perturbation theory with r²SCAN a polar vibration is imaginary, at 80i cm⁻¹, so the crystal has no static permittivity of its own, and that vibration is taken as real and very soft. Of two sites it is on the one that is lowest at a charge of +2, by 0.12 eV in PBEsol. Its other charges were started only there, and on another site its levels may differ.", "VASP then ran DD-RSH-CAM on three of the defect's structures and on the perfect cell, with the atoms held. Those are the states that were stable in r²SCAN or might become so, and the hybrid hasn't tested any other charge. The valence-band top is the perfect cell's highest level, moved by r²SCAN's step from its k-point to the true top, and the gap of 1.0 eV is DD-RSH-CAM's by our DFT code. DD-RSH-CAM's share of exact exchange falls from 100% at short range to 5% at long range, which is the inverse of the crystal's electronic permittivity, and is half way between at 0.4 Å.", "As the Fermi level rises through the gap, the defect's charge goes from +2 to 0. (+2/0) lies 0.37 eV above the valence-band top and 0.65 eV below the conduction-band bottom. It takes more than one electron at once, but there the charge +1 lies 0.04 eV higher, so near that a negative U isn't shown. No negative state was found to be stable in the gap.", "Counting from the valence-band top, the study from r²SCAN's energies, in HSE06's gap of 1.2 eV, has (+2/0) at 0.33 eV. That puts (+2/0) 0.84 eV below HSE06's conduction-band bottom.", "At a charge of +2, its 4 nearest Ge (at first 2.57 to 2.85 Å away) move by up to 0.5 Å outwards. At a charge of 0, its 4 nearest Ge (at first 2.57 to 2.85 Å away) move by up to 0.3 Å outwards and 0.6 Å inwards.", "No run was made at a negative charge, since the search stops where PBEsol shows no level of the defect's own for more electrons, so such a state isn't ruled out.", "The remaining notes are on the crystal's structure and ground state.", "At its size, the gap in r²SCAN is typically 20 to 40% too narrow, by our tests, and can be under half the real one."]}, "run_times": {"this_property": ["Our DFT code, r²SCAN DFPT permittivity and Born charges with their ground state (16 atoms, 64 k-points, 512-point k-mesh for the density and further k-points of its own for the field's response): 9.9 min on 16 vCPUs (AMD EPYC).", "Our DFT code, RPA@r²SCAN dielectric matrix at one q-point with its ground state (16 atoms, 2 k-points, 1,540 empty bands, 150 eV screening cutoff): 46 s on 16 vCPUs (AMD EPYC).", "Our DFT code, DD-RSH-CAM single point (16 atoms, 75 k-points): 6.3 min on 16 vCPUs (AMD EPYC).", "Our DFT code, DD-RSH-CAM's screened stand-in single point with band energies (16 atoms, 75 k-points, bands at 5 k-points): 8.0 min on 16 vCPUs (AMD EPYC).", "Our DFT code, r²SCAN single point, 2 runs (16 atoms): 21 s (24 k-points) and 39 s (100 k-points) on 4 vCPUs (AMD EPYC).", "Our DFT code, HSE06 single point with band energies (16 atoms, 75 k-points, bands at 5 k-points): 5.9 min on 16 vCPUs (AMD EPYC).", "Our DFT code, r²SCAN single point with band energies (16 atoms, 75 k-points, bands at 4 k-points): 19 s on 4 vCPUs (AMD EPYC).", "Our DFT code, r²SCAN DFPT Γ-point phonons, permittivity and Born charges with their ground state (16 atoms, 64 k-points, 512-point k-mesh for the density and further k-points of its own for the field's response): 12 min on 16 vCPUs (AMD EPYC).", "pydefect, finite-size charge corrections, 10 runs: 2 to 4 s each on 4 vCPUs (AMD EPYC), summing to 24 s.", "Its runs, timed or not, include those on the perfect crystal, and the semilocal search for the defect's structures."]}}